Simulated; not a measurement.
{"formula": "ThS2", "space_group": "Pnma", "property": "relaxed structure and ground state", "method": {"name": "OFR2", "program": "VASP 6.6.1", "in_general": "The crystal is relaxed with density functional theory in VASP, a plane-wave PAW code, using OFR2, a meta-GGA functional that takes the density's Laplacian in place of the orbitals' kinetic energy, with spin. DFT starts from a learned potential's guess (PET-MAD or PET-OMat) where that lies near the starting structure, and from the starting structure too where the guess goes far. A few collinear magnetic orders are tried wherever a moment survives, and the relaxation keeps the starting symmetry unless such an order lowers it. All this is at 0 K, for perfectly ordered crystals, without zero-point energy, spin–orbit coupling, a Hubbard U or long-range dispersion forces. VASP gives the energies, forces and stresses, and our own optimiser moves the atoms and the cell, with the stress corrected for the finite cutoff. In our tests 14 of 17 magnets with up to four atoms gave a result, for 4 to 38 core-hours each, and most larger ones hadn't after three hours on 16 CPUs. Its stress missed its energy's slope by enough to move the volumes of elemental H, Mn and Fe by 4 to 5%, and its forces on Zr were noisy by up to 0.08 eV/Å. Two elements that it doesn't take here converged in it to energies that seem too low by over 0.1 eV per atom, and a compound could do the same.", "caveats": ["In our tests this functional took one or more elements, which it isn't run on, to energies that seem too low by over 0.1 eV per atom. A compound could do the same."]}, "notes": ["Thorium has no stable isotope, so this crystal is radioactive."], "values": {"volume_Å3_per_atom": 21.97, "density_g_per_cm3": 7.46, "formation_energy_eV_per_atom": -2.163, "band_gap_eV": 1.07, "least_direct_gap_eV": 1.07, "magnetic_order": "none"}, "structure": {"cell": {"a": 7.222, "b": 4.252, "c": 8.585}, "sites": [["Th", "4c", 0.2496, 0.25, 0.1189], ["S", "4c", 0.3604, 0.25, 0.4299], ["S", "4c", 0.471, 0.25, 0.8342]], "relaxed_in": "OFR2", "starting_structure": "a measured one from the Crystallography Open Database", "before_relaxation": {"space_group": "Pnma", "cell": {"a": 7.267, "b": 4.273, "c": 8.615}, "sites": [["Th", "4c", 0.2474, 0.25, 0.1198], ["S", "4c", 0.3597, 0.25, 0.4302], ["S", "4c", 0.4703, 0.25, 0.8338]]}}, "measured": ["Measured at an unlisted temperature: a = 7.267 Å, b = 4.273 Å and c = 8.615 Å (Zeitschrift für Naturforschung A 39, 778, 1984; COD 7222862). The relaxed volume is 1.4% smaller. In the measured cell, the relaxed fractional coordinates put every atom within 0.02 Å of its measured place."], "notes_on_the_results": {"notes": ["Relaxed ThS₂: space group Pnma, 12 atoms in the primitive cell, 21.97 Å³ per atom, 7.46 g/cm³", "Neighbours: Th has 9 S at 2.79 to 3.24 Å. S1 has 4 Th (3 at 2.79 and 1 at 2.84 Å). S2 has 5 Th (1 at 2.92, 2 at 2.96 and 2 at 3.24 Å).", "Formation energy: −2.163 eV per atom, from fcc Th (space group Fm-3m) and orthorhombic S₈ (space group Fddd).", "Magnetism: no moments survive from a start with parallel spins.", "Band gap (OFR2): 1.07 eV, direct, at Γ."]}, "run_times": {"this_calculation": ["VASP, OFR2 single point, 2 runs (12 atoms): 3.1 min (24 k-points, spin-polarised, light settings) and 4.2 min (72 k-points) on 4 vCPUs.", "The learned potential PET-OMat, finite-difference Hessian to precondition DFT's relaxation (12 atoms): 17 s on 4 vCPUs (Intel Xeon).", "VASP, OFR2 relaxation (12 atoms, 40 k-points, 5 steps): 4.6 min on 16 vCPUs (AMD EPYC).", "VASP, OFR2 single point with band energies (12 atoms, 32 k-points, bands at 83 k-points): 4.0 min on 16 vCPUs (AMD EPYC).", "Together these used 2.8 vCPU-hours."]}}